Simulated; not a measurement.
{"material": "amorphous SiO₂/largely crystalline HfO₂ with an oxide layer of 75% Ra and 25% Y", "family": "dipole layers between amorphous silica and largely crystalline hafnia", "design": {"dopant": "Ra", "codopant": "Y", "share": 25}, "added_cations_1e14_per_cm2": {"Ra": 5.44, "Y": 1.81}, "method": "Learned potentials made this structure. NEP89 quenched the two films, and PET-MAD relaxed them, and then, with every mass set to 25 u, melted the middle of the stack at 5000 K, held it at 3200 K for 4.5 ps, cooled it to 1400 K in 9 ps and then to 100 K, and relaxed it. r²SCAN at 500 eV (PAW, Γ point, dipole correction) then relaxed it for up to 12 steps, towards 0.12 eV/Å. Atoms tagged 0 stayed where the potentials put them, and those tagged 2 moved as one body. The undoped stacks' and crystalline oxides' values were calculated beforehand in the DFT code, with the same PAW files. A threshold shift is the vacuum step of a blank, which is the same stack with a layer of HfO₂, less this stack's.", "check_against_measurements": "This method missed its check: for six elements, differences between mean shifts were 0.32 V off, where 0.25 was allowed and predicting no change gives 0.44. That supports a large change's direction, and not its size. The other quantities are unchecked. No measured shift was compared for Ra. Measured with Y alone, in other stacks: −0.14 V for 0.1 nm of its oxide, and −0.22 V for 0.7 nm (Zheng et al., IEEE Transactions on Electron Devices, 2022).", "limits": "There is no silicon channel, gate metal or fixed charge, and the layer was put at the interface by hand. The potentials have no explicit long-range electrostatics. PET-MAD's energies favour large dipoles more than r²SCAN's do, so it probably exaggerates differences between layers. The slab's free faces can set its gap. The melt's height is fixed by an assumed volume for each oxide, which the added thickness mostly repeats.", "note": "This is one small glass. Its step scatters from glass to glass by 0.6 to 1.2 V, depending on the layer, so only the mean of many is a prediction. A state's shares are as the DFT code divides it among the atoms, and another division would give other shares.", "zero_of_the_shifts": "The blank only adds HfO₂ to HfO₂, which should shift nothing, yet its vacuum step lies 0.26 ± 0.05 V from that of the stack with no layer, for an unknown cause. So the zero of these shifts is unsure by about that much, and those from the blank were mostly more negative than the measured ones.", "threshold_shift_of_all_cells_V": {"mean": -0.952, "standard_error": 0.089, "cells": 128, "mean_from_the_stack_with_no_layer": -0.687}, "r2SCAN": {"vacuum_step_hafnia_less_silica_eV": -1.191, "slab_gap_eV": 3.361, "highest_filled_state_shares": {"O": 0.93, "Si": 0.05, "Hf": 0.0, "Ra": 0.02, "Y": 0.0}, "lowest_empty_state_shares": {"O": 0.57, "Si": 0.01, "Hf": 0.2, "Ra": 0.13, "Y": 0.09}, "threshold_shift_V": -0.099, "largest_force_left_eV_per_angstrom": 0.922, "dopants": {"Ra": {"effective_coordination_number": 6.33, "oxygen_bond_angstrom": 2.824, "share_of_its_oxygens_on_Si": 0.21, "share_of_its_oxygens_on_Hf": 0.91}, "Y": {"effective_coordination_number": 4.12, "oxygen_bond_angstrom": 2.173, "share_of_its_oxygens_on_Si": 0.22, "share_of_its_oxygens_on_Hf": 0.78}}, "Si_O_Si_bridges": 43, "oxygens_on_one_Si": 10, "O_O_bonds": 0}, "structure_from_the_learned_potentials": {"cell_angstrom": [10.5, 10.5, 30.0], "elements": "O O O Si O Si Si Si Si O O O Si O O Si O O Si O Si O O Si O Si O Si O Si O O O O O Si O O Si O Si O O O O O O Si O O O O O O O Si O Si Si Si Si O Si O O O O O Si O O O O Hf O Hf Hf O O O O O O O O O Hf Hf O O O Hf O Hf O O O O Hf O Hf O O O Hf O Hf Hf O O O O Hf Hf Hf O Hf Hf O Hf O O O Hf Hf Hf O O O Hf O Hf O O O O O O O O Hf O O O O Ra O O O O Y Ra O Ra Ra Ra O O Y Ra O", "tags": "10100111100101111100001100001000111111010101001000010001111010110101010022122122122221112121112222212211211121221221111211112212122111212111122211111111111111111", "positions_angstrom": [[2.861, 5.115, 10.327], [8.64, 5.703, 7.632], [2.367, 9.846, 9.128], [5.654, 4.928, 6.822], [6.681, 10.021, 8.931], [5.296, 1.921, 9.325], [10.484, 3.309, 11.593], [5.458, 9.695, 9.967], [1.583, 4.791, 9.34], [6.353, 4.644, 8.268], [8.553, 8.902, 7.513], [5.102, 1.375, 13.848], [1.719, 0.686, 8.613], [7.055, 3.585, 12.547], [6.929, 6.811, 12.312], [7.344, 8.188, 11.594], [4.134, 3.011, 9.531], [9.128, 10.278, 9.732], [2.967, 1.622, 6.044], [2.766, 3.223, 5.732], [8.082, 9.222, 9.011], [2.188, 3.916, 8.101], [10.292, 9.185, 14.413], [10.153, 0.607, 10.687], [8.873, 7.211, 5.484], [7.969, 4.474, 8.478], [9.904, 9.843, 5.472], [2.728, 4.519, 6.686], [1.399, 5.557, 13.178], [0.227, 0.651, 6.014], [0.451, 7.987, 6.854], [4.494, 1.259, 5.55], [9.587, 4.607, 12.271], [7.912, 7.986, 10.09], [8.1, 4.467, 10.09], [2.878, 8.364, 9.432], [0.976, 1.238, 9.954], [10.096, 7.406, 12.394], [8.563, 2.838, 6.091], [5.864, 8.091, 14.281], [8.208, 5.837, 6.061], [6.558, 2.41, 10.233], [2.876, 1.287, 7.638], [5.53, 4.817, 10.812], [8.455, 3.114, 7.704], [5.592, 3.574, 5.956], [3.878, 3.432, 12.176], [9.53, 8.482, 6.3], [0.432, 0.506, 7.629], [6.58, 5.996, 6.014], [1.726, 0.815, 5.351], [2.187, 7.797, 10.707], [4.114, 5.325, 6.948], [0.811, 6.047, 8.64], [7.326, 1.817, 5.675], [6.276, 6.556, 13.839], [5.057, 5.496, 13.809], [4.062, 4.103, 10.727], [9.906, 8.984, 12.908], [1.43, 6.865, 7.388], [6.84, 3.848, 10.948], [1.761, 5.754, 6.237], [10.34, 5.941, 13.0], [0.53, 3.958, 10.223], [8.563, 4.352, 5.405], [4.533, 8.458, 9.606], [5.712, 1.647, 7.789], [4.708, 0.596, 10.07], [5.797, 2.002, 6.218], [0.064, 10.055, 11.877], [2.737, 7.598, 8.018], [9.898, 2.016, 5.71], [8.28, 3.091, 22.835], [9.754, 10.09, 24.22], [9.751, 3.104, 15.011], [9.756, 3.09, 24.22], [1.916, 8.34, 23.117], [7.037, 8.26, 20.993], [0.55, 4.838, 24.587], [3.03, 6.59, 22.832], [1.007, 2.925, 12.759], [5.751, 6.592, 22.638], [8.609, 1.342, 24.648], [3.357, 4.84, 24.646], [8.278, 6.594, 22.836], [1.137, 10.12, 19.178], [8.199, 4.062, 14.154], [1.834, 6.978, 16.959], [0.549, 8.341, 24.59], [4.622, 5.14, 20.415], [5.75, 10.091, 22.639], [2.993, 9.365, 19.651], [1.803, 4.858, 21.01], [3.061, 6.282, 20.279], [0.503, 3.09, 22.632], [5.798, 1.34, 24.595], [3.032, 3.091, 22.832], [8.609, 8.343, 24.649], [4.504, 3.089, 24.222], [7.099, 1.485, 20.924], [7.167, 1.342, 23.124], [3.356, 1.341, 24.645], [1.971, 2.957, 18.76], [6.796, 0.202, 18.248], [7.168, 4.841, 23.122], [7.22, 0.306, 15.668], [6.13, 6.519, 20.348], [8.142, 3.183, 20.144], [0.5, 10.089, 22.633], [4.687, 10.381, 19.882], [0.501, 6.591, 22.633], [8.61, 4.843, 24.647], [6.552, 1.821, 16.926], [7.165, 8.342, 23.125], [1.919, 4.839, 23.117], [1.746, 1.408, 21.045], [1.068, 3.975, 14.5], [0.864, 3.197, 20.324], [7.577, 2.971, 18.284], [4.5, 10.09, 24.223], [1.973, 8.09, 20.901], [3.033, 3.407, 14.975], [9.816, 5.571, 14.489], [10.49, 0.116, 20.633], [1.918, 1.341, 23.116], [9.754, 6.591, 24.22], [9.736, 1.894, 20.254], [5.798, 4.84, 24.592], [8.886, 9.744, 19.917], [4.501, 6.589, 24.222], [5.753, 3.09, 22.638], [6.769, 10.154, 20.135], [6.752, 3.202, 15.283], [10.467, 7.503, 17.475], [3.356, 8.34, 24.644], [4.462, 7.716, 19.92], [0.549, 1.341, 24.588], [4.777, 2.478, 17.389], [7.285, 4.844, 20.952], [9.767, 4.367, 19.712], [4.772, 3.294, 13.904], [3.028, 10.091, 22.832], [8.278, 10.092, 22.836], [5.797, 8.34, 24.597], [9.519, 2.004, 11.311], [3.187, 7.425, 12.895], [6.086, 9.276, 11.47], [2.993, 7.396, 15.513], [1.309, 5.0, 16.324], [2.872, 8.561, 17.905], [6.43, 10.285, 13.795], [5.317, 8.064, 16.957], [7.39, 5.866, 14.788], [9.001, 5.351, 17.122], [9.747, 10.017, 16.795], [4.397, 2.472, 20.317], [2.82, 5.826, 18.354], [7.004, 6.652, 18.609], [3.053, 3.851, 17.198], [9.701, 7.088, 20.303], [8.243, 9.122, 12.625]]}, "structure_after_r2SCAN": {"cell_angstrom": [10.5, 10.5, 30.0], "elements": "O O O Si O Si Si Si Si O O O Si O O Si O O Si O Si O O Si O Si O Si O Si O O O O O Si O O Si O Si O O O O O O Si O O O O O O O Si O Si Si Si Si O Si O O O O O Si O O O O Hf O Hf Hf O O O O O O O O O Hf Hf O O O Hf O Hf O O O O Hf O Hf O O O Hf O Hf Hf O O O O Hf Hf Hf O Hf Hf O Hf O O O Hf Hf Hf O O O Hf O Hf O O O O O O O O Hf O O O O Ra O O O O Y Ra O Ra Ra Ra O O Y Ra O", "tags": "10100111100101111100001100001000111111010101001000010001111010110101010022122122122221112121112222212211211121221221111211112212122111212111122211111111111111111", "positions_angstrom": [[2.915, 5.157, 10.274], [8.64, 5.703, 7.632], [2.347, 9.84, 9.121], [5.654, 4.928, 6.822], [6.681, 10.021, 8.931], [5.336, 1.942, 9.337], [10.565, 3.342, 11.586], [5.451, 9.701, 9.958], [1.616, 4.812, 9.336], [6.353, 4.644, 8.268], [8.553, 8.902, 7.513], [5.389, 1.402, 13.542], [1.719, 0.686, 8.613], [7.15, 3.695, 12.566], [6.979, 6.79, 12.313], [7.32, 8.149, 11.539], [4.189, 3.051, 9.505], [9.12, 10.289, 9.753], [2.967, 1.622, 6.044], [2.766, 3.223, 5.732], [8.082, 9.222, 9.011], [2.188, 3.916, 8.101], [9.939, 9.421, 14.453], [10.156, 0.639, 10.698], [8.873, 7.211, 5.484], [7.969, 4.474, 8.478], [9.904, 9.843, 5.472], [2.728, 4.519, 6.686], [1.606, 5.583, 13.138], [0.227, 0.651, 6.014], [0.451, 7.987, 6.854], [4.494, 1.259, 5.55], [9.738, 4.689, 12.273], [7.896, 7.952, 10.036], [8.146, 4.49, 10.082], [2.882, 8.364, 9.434], [0.979, 1.249, 9.948], [10.276, 7.495, 12.52], [8.563, 2.838, 6.091], [6.046, 8.094, 14.35], [8.208, 5.837, 6.061], [6.59, 2.447, 10.255], [2.876, 1.287, 7.638], [5.593, 4.866, 10.785], [8.455, 3.114, 7.704], [5.592, 3.574, 5.956], [3.948, 3.495, 12.133], [9.53, 8.482, 6.3], [0.432, 0.506, 7.629], [6.58, 5.996, 6.014], [1.726, 0.815, 5.351], [2.244, 7.805, 10.739], [4.114, 5.325, 6.948], [0.811, 6.047, 8.64], [7.326, 1.817, 5.675], [6.42, 6.562, 13.892], [5.2, 5.495, 13.893], [4.12, 4.162, 10.684], [9.88, 9.057, 12.926], [1.43, 6.865, 7.388], [6.897, 3.893, 10.965], [1.761, 5.754, 6.237], [10.553, 6.0, 13.03], [0.571, 3.962, 10.196], [8.563, 4.352, 5.405], [4.532, 8.489, 9.526], [5.712, 1.647, 7.789], [4.736, 0.621, 10.08], [5.797, 2.002, 6.218], [0.072, 10.123, 11.906], [2.737, 7.598, 8.018], [9.898, 2.016, 5.71], [8.963, 3.377, 22.836], [10.437, 10.376, 24.22], [10.028, 3.17, 15.016], [10.439, 3.376, 24.22], [2.6, 8.626, 23.117], [7.746, 8.516, 20.999], [1.233, 5.124, 24.588], [3.713, 6.876, 22.832], [1.123, 2.944, 12.702], [6.434, 6.878, 22.639], [9.292, 1.628, 24.649], [4.04, 5.126, 24.647], [8.961, 6.88, 22.836], [1.97, 10.463, 19.036], [8.456, 4.12, 14.148], [2.26, 6.957, 16.921], [1.232, 8.627, 24.591], [5.227, 5.382, 20.158], [6.432, 10.377, 22.639], [3.668, 9.556, 19.74], [2.478, 5.192, 20.916], [3.683, 6.51, 19.851], [1.186, 3.376, 22.632], [6.481, 1.626, 24.596], [3.715, 3.377, 22.832], [9.292, 8.629, 24.649], [5.186, 3.375, 24.222], [7.74, 1.7, 20.93], [7.85, 1.628, 23.124], [4.039, 1.627, 24.646], [2.432, 3.094, 18.74], [7.79, 0.389, 18.221], [7.851, 5.127, 23.122], [6.995, 0.303, 15.776], [6.72, 6.771, 20.392], [8.772, 3.387, 20.156], [1.184, 10.375, 22.633], [5.482, 10.483, 19.643], [1.184, 6.877, 22.634], [9.293, 5.129, 24.648], [7.012, 1.939, 16.965], [7.848, 8.628, 23.126], [2.602, 5.125, 23.117], [2.468, 1.673, 21.051], [1.344, 3.98, 14.455], [1.473, 3.479, 20.352], [8.038, 3.202, 18.355], [5.184, 10.376, 24.223], [2.501, 8.52, 20.987], [3.286, 3.255, 14.879], [10.05, 5.615, 14.51], [11.316, 0.327, 20.574], [2.601, 1.627, 23.116], [10.437, 6.877, 24.22], [10.397, 2.089, 20.402], [6.481, 5.126, 24.593], [9.706, 9.931, 19.916], [5.184, 6.875, 24.223], [6.436, 3.376, 22.638], [7.563, 10.37, 20.095], [7.094, 3.181, 15.285], [11.005, 7.512, 17.609], [4.039, 8.626, 24.645], [5.054, 7.947, 20.259], [1.232, 1.627, 24.588], [5.24, 2.439, 17.476], [7.948, 5.104, 20.947], [10.372, 4.538, 19.651], [5.0, 3.281, 13.75], [3.712, 10.377, 22.833], [8.961, 10.378, 22.836], [6.48, 8.626, 24.598], [9.55, 2.06, 11.318], [3.387, 7.56, 12.947], [6.038, 9.202, 11.447], [2.919, 7.995, 15.504], [1.752, 5.057, 16.188], [3.357, 8.113, 18.402], [6.664, 10.288, 13.819], [5.866, 8.527, 17.077], [7.602, 5.89, 14.764], [9.265, 5.519, 17.144], [10.327, 10.066, 16.994], [5.051, 2.707, 20.335], [3.626, 5.707, 17.996], [7.492, 7.028, 18.61], [3.482, 3.757, 17.075], [10.332, 7.234, 20.354], [8.261, 9.114, 12.472]]}, "run_times": ["melt and quench of 2 cells with the learned potential PET-MAD, 64 runs (161 atoms): 4,298 to 8,013 s each on 4 vCPUs (AMD EPYC).", "r²SCAN relaxation, 128 runs (161 atoms): 317 to 2,439 s each on 16 vCPUs (AMD EPYC, Intel Xeon).", "HSE06 single point, 4 runs (161 atoms): 705 to 939 s each on 16 vCPUs (AMD EPYC, Intel Xeon)."]}